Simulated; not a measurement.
{"series": "Ions by the loss of F from MF6, in the gas", "what_changes": "the central atom, M", "about": "These values are gathered from the members' own records, and the series may have further members that aren't given here. A pair of members is compared in the methods that have both. The methods disagree on it if two put it in opposite orders, each by more than any stated margin, and it's otherwise too close to tell if one is within that margin. Signs are counted likewise. A percentage is null where the mean size is within the margin. Agreement between methods doesn't show that they're right.", "quantities": [{"quantity": "the threshold at 0 K of dissociative attachment, with the electron on what is lost, in eV", "methods_and_checks": ["A threshold is the least energy that an electron has to bring for the parts at rest, with no barrier or resonance calculated, and a negative one means that the step gives out energy. Single points in PySCF, in a triple-zeta basis with diffuse functions (quadruple zeta for CCSD(T)), on ωB97X-D3(BJ) structures, with a shared spin–orbit shift and, unless the value is vertical, zero-point energy. A member may never have been made. Each ion has the lowest form that any start reached. Other isomers weren't searched for, and may lie lower. Thresholds of attachment aren't checked against measurements."], "members": [{"member": "e⁻ + MoF6 → MoF5 + F⁻", "ωB97M-V": 0.21, "PBE0-D3(BJ)": 0.38, "r²SCAN-D4": 0.88, "B2GP-PLYP-D3(BJ)": 0.41, "CCSD(T)": 0.36}, {"member": "e⁻ + WF6 → WF5 + F⁻", "ωB97M-V": 1.58, "PBE0-D3(BJ)": 1.73, "r²SCAN-D4": 2.13, "B2GP-PLYP-D3(BJ)": 1.71, "CCSD(T)": 1.67}, {"member": "e⁻ + ReF6 → ReF5 + F⁻", "ωB97M-V": 0.5, "PBE0-D3(BJ)": 0.69, "r²SCAN-D4": 1.17, "B2GP-PLYP-D3(BJ)": 0.61, "CCSD(T)": 0.53}, {"member": "e⁻ + RuF6 → RuF5 + F⁻", "ωB97M-V": -1.79, "PBE0-D3(BJ)": -1.52, "r²SCAN-D4": -0.89, "B2GP-PLYP-D3(BJ)": -1.41}, {"member": "e⁻ + OsF6 → OsF5 + F⁻", "ωB97M-V": -0.07, "PBE0-D3(BJ)": 0.17, "r²SCAN-D4": 0.67, "B2GP-PLYP-D3(BJ)": 0.07}, {"member": "e⁻ + RhF6 → RhF5 + F⁻", "note": "ωB97M-V lies 0.45 eV outside the other functionals' range for this value, so the main value is unsure. In smaller compounds of transition metals where it did so, CCSD(T) usually lay towards the others.", "ωB97M-V": -1.74, "PBE0-D3(BJ)": -1.29, "r²SCAN-D4": -0.56, "B2GP-PLYP-D3(BJ)": -1.18}, {"member": "e⁻ + IrF6 → IrF5 + F⁻", "note": "The spin–orbit shift, which is only rough for a transition metal's ions, is 0.34 eV for this value.", "ωB97M-V": -0.48, "PBE0-D3(BJ)": -0.14, "r²SCAN-D4": 0.38, "B2GP-PLYP-D3(BJ)": -0.28}, {"member": "e⁻ + PtF6 → PtF5 + F⁻", "note": "ωB97M-V lies 0.30 eV outside the other functionals' range for this value, so the main value is unsure. In smaller compounds of transition metals where it did so, CCSD(T) usually lay towards the others.", "ωB97M-V": -1.43, "PBE0-D3(BJ)": -1.04, "r²SCAN-D4": -0.47, "B2GP-PLYP-D3(BJ)": -1.13}, {"member": "e⁻ + SF6 → SF5 + F⁻", "ωB97M-V": 1.03, "PBE0-D3(BJ)": 0.94, "r²SCAN-D4": 0.88, "B2GP-PLYP-D3(BJ)": 0.89, "CCSD(T)": 1.14}, {"member": "e⁻ + SeF6 → SeF5 + F⁻", "ωB97M-V": 0.29, "PBE0-D3(BJ)": 0.26, "r²SCAN-D4": 0.27, "B2GP-PLYP-D3(BJ)": 0.29, "CCSD(T)": 0.62}, {"member": "e⁻ + TeF6 → TeF5 + F⁻", "note": "ωB97M-V is 0.38 eV from CCSD(T) for this value, so the main value is unsure.", "ωB97M-V": 0.83, "PBE0-D3(BJ)": 0.8, "r²SCAN-D4": 0.87, "B2GP-PLYP-D3(BJ)": 0.86, "CCSD(T)": 1.22}, {"member": "e⁻ + IF6 → IF5 + F⁻", "ωB97M-V": -2.3, "PBE0-D3(BJ)": -2.08, "r²SCAN-D4": -1.85, "B2GP-PLYP-D3(BJ)": -2.41, "CCSD(T)": -2.48}], "agreement": {"margin": 0.05, "all methods": {"on_each_member's_sign": {"agree": 10, "disagree": 2}, "on_each_pair's_order": {"agree": 55, "disagree": 7, "too_close_to_tell": 4}}, "PBE0-D3(BJ) against ωB97M-V": {"on_each_member's_sign": {"agree": 11, "disagree": 1}, "on_each_pair's_order": {"agree": 64, "disagree": 1, "too_close_to_tell": 1}, "mean_difference": 0.189, "mean_absolute_difference_as_percent_of_the_mean_size": 21.0, "mean_absolute_difference_in_changes_between_members_as_percent_of_their_mean_size": 13.4}, "r²SCAN-D4 against ωB97M-V": {"on_each_member's_sign": {"agree": 10, "disagree": 2}, "on_each_pair's_order": {"agree": 57, "disagree": 5, "too_close_to_tell": 4}, "mean_difference": 0.571, "mean_absolute_difference_as_percent_of_the_mean_size": 58.7, "mean_absolute_difference_in_changes_between_members_as_percent_of_their_mean_size": 32.6}, "B2GP-PLYP-D3(BJ) against ωB97M-V": {"on_each_member's_sign": {"agree": 11, "disagree": 1}, "on_each_pair's_order": {"agree": 62, "disagree": 1, "too_close_to_tell": 3}, "mean_difference": 0.15, "mean_absolute_difference_as_percent_of_the_mean_size": 18.8, "mean_absolute_difference_in_changes_between_members_as_percent_of_their_mean_size": 15.6}, "CCSD(T) against ωB97M-V": {"on_each_member's_sign": {"agree": 7, "disagree": 0}, "on_each_pair's_order": {"agree": 19, "disagree": 2}, "mean_difference": 0.131, "mean_absolute_difference_as_percent_of_the_mean_size": 19.0, "mean_absolute_difference_in_changes_between_members_as_percent_of_their_mean_size": 17.1}}}, {"quantity": "the threshold at 0 K of dissociative ionisation, in eV", "methods_and_checks": ["A threshold is the least energy that an electron has to bring for the parts at rest, with no barrier or resonance calculated, and a negative one means that the step gives out energy. Single points in PySCF, in a triple-zeta basis with diffuse functions (quadruple zeta for CCSD(T)), on ωB97X-D3(BJ) structures, with a shared spin–orbit shift and, unless the value is vertical, zero-point energy. A member may never have been made. Each ion has the lowest form that any start reached. Other isomers weren't searched for, and may lie lower. The check that follows covers only the members that are marked as within it. On 16 measured thresholds of dissociative ionisation (of halomethanes, three hydrides and three carbonyls), ωB97M-V is off by a mean of 0.25 eV (2.1%), which passes the limit of 3% that was set beforehand, as do its trends."], "members": [{"member": "e⁻ + MoF6 → MoF5⁺ + F + 2 e⁻", "ωB97M-V": 13.77, "PBE0-D3(BJ)": 13.67, "r²SCAN-D4": 13.84, "B2GP-PLYP-D3(BJ)": 13.74, "CCSD(T)": 13.8}, {"member": "e⁻ + WF6 → WF5⁺ + F + 2 e⁻", "ωB97M-V": 14.09, "PBE0-D3(BJ)": 13.96, "r²SCAN-D4": 14.12, "B2GP-PLYP-D3(BJ)": 14.06, "CCSD(T)": 14.12}, {"member": "e⁻ + ReF6 → ReF5⁺ + F + 2 e⁻", "ωB97M-V": 14.27, "PBE0-D3(BJ)": 14.15, "r²SCAN-D4": 14.33, "B2GP-PLYP-D3(BJ)": 14.19, "CCSD(T)": 14.27}, {"member": "e⁻ + RuF6 → RuF5⁺ + F + 2 e⁻", "ωB97M-V": 13.89, "PBE0-D3(BJ)": 13.84, "r²SCAN-D4": 14.11, "B2GP-PLYP-D3(BJ)": 13.92}, {"member": "e⁻ + OsF6 → OsF5⁺ + F + 2 e⁻", "ωB97M-V": 14.56, "PBE0-D3(BJ)": 14.47, "r²SCAN-D4": 14.69, "B2GP-PLYP-D3(BJ)": 14.5}, {"member": "e⁻ + RhF6 → RhF5⁺ + F + 2 e⁻", "ωB97M-V": 14.58, "PBE0-D3(BJ)": 14.52, "r²SCAN-D4": 14.74, "B2GP-PLYP-D3(BJ)": 14.75}, {"member": "e⁻ + IrF6 → IrF5⁺ + F + 2 e⁻", "ωB97M-V": 15.12, "PBE0-D3(BJ)": 15.02, "r²SCAN-D4": 15.15, "B2GP-PLYP-D3(BJ)": 15.02}, {"member": "e⁻ + PtF6 → PtF5⁺ + F + 2 e⁻", "ωB97M-V": 15.16, "PBE0-D3(BJ)": 15.07, "r²SCAN-D4": 15.23, "B2GP-PLYP-D3(BJ)": 15.16}, {"member": "e⁻ + SF6 → SF5⁺ + F + 2 e⁻", "ωB97M-V": 13.97, "PBE0-D3(BJ)": 13.9, "r²SCAN-D4": 14.01, "B2GP-PLYP-D3(BJ)": 13.94, "CCSD(T)": 14.03}, {"member": "e⁻ + SeF6 → SeF5⁺ + F + 2 e⁻", "ωB97M-V": 14.46, "PBE0-D3(BJ)": 14.37, "r²SCAN-D4": 14.49, "B2GP-PLYP-D3(BJ)": 14.44, "CCSD(T)": 14.53}, {"member": "e⁻ + TeF6 → TeF5⁺ + F + 2 e⁻", "ωB97M-V": 14.92, "PBE0-D3(BJ)": 14.8, "r²SCAN-D4": 14.94, "B2GP-PLYP-D3(BJ)": 14.92, "CCSD(T)": 14.99}, {"member": "e⁻ + IF6 → IF5⁺ + F + 2 e⁻", "ωB97M-V": 13.65, "PBE0-D3(BJ)": 13.64, "r²SCAN-D4": 13.78, "B2GP-PLYP-D3(BJ)": 13.63, "CCSD(T)": 13.49}], "agreement": {"margin": 0.05, "all methods": {"on_each_member's_sign": {"agree": 12, "disagree": 0}, "on_each_pair's_order": {"agree": 61, "disagree": 1, "too_close_to_tell": 4}}, "PBE0-D3(BJ) against ωB97M-V": {"on_each_member's_sign": {"agree": 12, "disagree": 0}, "on_each_pair's_order": {"agree": 63, "disagree": 0, "too_close_to_tell": 3}, "mean_difference": -0.0858, "mean_absolute_difference_as_percent_of_the_mean_size": 0.6, "mean_absolute_difference_in_changes_between_members_as_percent_of_their_mean_size": 6.3}, "r²SCAN-D4 against ωB97M-V": {"on_each_member's_sign": {"agree": 12, "disagree": 0}, "on_each_pair's_order": {"agree": 62, "disagree": 1, "too_close_to_tell": 3}, "mean_difference": 0.0825, "mean_absolute_difference_as_percent_of_the_mean_size": 0.6, "mean_absolute_difference_in_changes_between_members_as_percent_of_their_mean_size": 11.5}, "B2GP-PLYP-D3(BJ) against ωB97M-V": {"on_each_member's_sign": {"agree": 12, "disagree": 0}, "on_each_pair's_order": {"agree": 63, "disagree": 0, "too_close_to_tell": 3}, "mean_difference": -0.0142, "mean_absolute_difference_as_percent_of_the_mean_size": 0.3, "mean_absolute_difference_in_changes_between_members_as_percent_of_their_mean_size": 11.3}, "CCSD(T) against ωB97M-V": {"on_each_member's_sign": {"agree": 7, "disagree": 0}, "on_each_pair's_order": {"agree": 21, "disagree": 0}, "mean_difference": 0.0143, "mean_absolute_difference_as_percent_of_the_mean_size": 0.4, "mean_absolute_difference_in_changes_between_members_as_percent_of_their_mean_size": 15.7}}}, {"quantity": "the threshold at 0 K of dissociative attachment, with the electron on what remains, in eV", "methods_and_checks": ["A threshold is the least energy that an electron has to bring for the parts at rest, with no barrier or resonance calculated, and a negative one means that the step gives out energy. Single points in PySCF, in a triple-zeta basis with diffuse functions (quadruple zeta for CCSD(T)), on ωB97X-D3(BJ) structures, with a shared spin–orbit shift and, unless the value is vertical, zero-point energy. A member may never have been made. Each ion has the lowest form that any start reached. Other isomers weren't searched for, and may lie lower. Thresholds of attachment aren't checked against measurements."], "members": [{"member": "e⁻ + MoF6 → MoF5⁻ + F", "note": "CCSD(T) is unsure, since its triples move it by 1.05 eV for this value.", "ωB97M-V": 0.19, "PBE0-D3(BJ)": 0.43, "r²SCAN-D4": 1.28, "B2GP-PLYP-D3(BJ)": 0.52, "CCSD(T)": 0.34}, {"member": "e⁻ + WF6 → WF5⁻ + F", "note": "CCSD(T) is unsure, since its triples move it by 0.60 eV for this value.", "ωB97M-V": 2.57, "PBE0-D3(BJ)": 2.71, "r²SCAN-D4": 3.29, "B2GP-PLYP-D3(BJ)": 2.79, "CCSD(T)": 2.62}, {"member": "e⁻ + ReF6 → ReF5⁻ + F", "note": "CCSD(T) is unsure, since its triples move it by 0.82 eV for this value.", "ωB97M-V": 0.47, "PBE0-D3(BJ)": 0.71, "r²SCAN-D4": 1.44, "B2GP-PLYP-D3(BJ)": 0.69, "CCSD(T)": 0.44}, {"member": "e⁻ + RuF6 → RuF5⁻ + F", "note": "ωB97M-V lies 0.40 eV outside the other functionals' range for this value, so the main value is unsure. In smaller compounds of transition metals where it did so, CCSD(T) usually lay towards the others. The triplet of RuF5⁻ lies too close to its quintet to be sure of its spin.", "ωB97M-V": -3.26, "PBE0-D3(BJ)": -2.86, "r²SCAN-D4": -1.83, "B2GP-PLYP-D3(BJ)": -2.68}, {"member": "e⁻ + OsF6 → OsF5⁻ + F", "ωB97M-V": -0.89, "PBE0-D3(BJ)": -0.56, "r²SCAN-D4": 0.22, "B2GP-PLYP-D3(BJ)": -0.62}, {"member": "e⁻ + RhF6 → RhF5⁻ + F", "note": "ωB97M-V lies 0.74 eV outside the other functionals' range for this value, so the main value is unsure. In smaller compounds of transition metals where it did so, CCSD(T) usually lay towards the others.", "ωB97M-V": -4.44, "PBE0-D3(BJ)": -3.7, "r²SCAN-D4": -2.43, "B2GP-PLYP-D3(BJ)": -3.54}, {"member": "e⁻ + IrF6 → IrF5⁻ + F", "note": "ωB97M-V lies 0.40 eV outside the other functionals' range for this value, so the main value is unsure. In smaller compounds of transition metals where it did so, CCSD(T) usually lay towards the others. The spin–orbit shift, which is only rough for a transition metal's ions, is 0.38 eV for this value.", "ωB97M-V": -2.22, "PBE0-D3(BJ)": -1.66, "r²SCAN-D4": -0.73, "B2GP-PLYP-D3(BJ)": -1.83}, {"member": "e⁻ + PtF6 → PtF5⁻ + F", "note": "ωB97M-V lies 0.49 eV outside the other functionals' range for this value, so the main value is unsure. In smaller compounds of transition metals where it did so, CCSD(T) usually lay towards the others.", "ωB97M-V": -4.0, "PBE0-D3(BJ)": -3.34, "r²SCAN-D4": -2.29, "B2GP-PLYP-D3(BJ)": -3.51}, {"member": "e⁻ + SF6 → SF5⁻ + F", "ωB97M-V": 0.26, "PBE0-D3(BJ)": 0.29, "r²SCAN-D4": 0.3, "B2GP-PLYP-D3(BJ)": 0.2, "CCSD(T)": 0.47}, {"member": "e⁻ + SeF6 → SeF5⁻ + F", "note": "ωB97M-V is 0.37 eV from CCSD(T) for this value, so the main value is unsure.", "ωB97M-V": -1.58, "PBE0-D3(BJ)": -1.57, "r²SCAN-D4": -1.44, "B2GP-PLYP-D3(BJ)": -1.59, "CCSD(T)": -1.21}, {"member": "e⁻ + TeF6 → TeF5⁻ + F", "note": "ωB97M-V is 0.46 eV from CCSD(T) for this value, so the main value is unsure.", "ωB97M-V": -1.11, "PBE0-D3(BJ)": -1.12, "r²SCAN-D4": -0.87, "B2GP-PLYP-D3(BJ)": -1.07, "CCSD(T)": -0.64}, {"member": "e⁻ + IF6 → IF5⁻ + F", "ωB97M-V": -1.48, "PBE0-D3(BJ)": -1.47, "r²SCAN-D4": -1.17, "B2GP-PLYP-D3(BJ)": -1.58, "CCSD(T)": -1.29}], "agreement": {"margin": 0.05, "all methods": {"on_each_member's_sign": {"agree": 11, "disagree": 1}, "on_each_pair's_order": {"agree": 59, "disagree": 5, "too_close_to_tell": 2}}, "PBE0-D3(BJ) against ωB97M-V": {"on_each_member's_sign": {"agree": 12, "disagree": 0}, "on_each_pair's_order": {"agree": 65, "disagree": 1}, "mean_difference": 0.279, "mean_absolute_difference_as_percent_of_the_mean_size": 15.0, "mean_absolute_difference_in_changes_between_members_as_percent_of_their_mean_size": 13.0}, "r²SCAN-D4 against ωB97M-V": {"on_each_member's_sign": {"agree": 11, "disagree": 1}, "on_each_pair's_order": {"agree": 62, "disagree": 4}, "mean_difference": 0.938, "mean_absolute_difference_as_percent_of_the_mean_size": 50.1, "mean_absolute_difference_in_changes_between_members_as_percent_of_their_mean_size": 32.9}, "B2GP-PLYP-D3(BJ) against ωB97M-V": {"on_each_member's_sign": {"agree": 12, "disagree": 0}, "on_each_pair's_order": {"agree": 63, "disagree": 1, "too_close_to_tell": 2}, "mean_difference": 0.273, "mean_absolute_difference_as_percent_of_the_mean_size": 16.1, "mean_absolute_difference_in_changes_between_members_as_percent_of_their_mean_size": 14.3}, "CCSD(T) against ωB97M-V": {"on_each_member's_sign": {"agree": 7, "disagree": 0}, "on_each_pair's_order": {"agree": 19, "disagree": 1, "too_close_to_tell": 1}, "mean_difference": 0.201, "mean_absolute_difference_as_percent_of_the_mean_size": 19.2, "mean_absolute_difference_in_changes_between_members_as_percent_of_their_mean_size": 12.4}}}]}